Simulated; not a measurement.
{"formula": "Ti4Ni2O", "space_group": "Fd-3m", "property": "optical response and colour of a metal", "method": {"name": "r²SCAN", "program": "dft", "known_error": "In our tests on 21 metals, its reflectance near 633 nm missed the measured one by 4 percentage points in the median, but by 19 to 28 in copper, TiN and AuAl₂, and in an earlier test by 38 in VN."}, "notes": ["The spectrum is that of independent particles, without local fields or spin–orbit coupling. The free electrons' damping isn't calculated, but taken as 0.1 eV. The transitions between bands are smeared by 0.1 eV, and their lifetimes, which would smooth peaks and dips, are left out.", "A reflectance is a flat surface's at normal incidence, and the colour is that of its mirror reflection in daylight. They and ε are means over polarisations. The film is free-standing and has that mean ε, and the sunlight is AM1.5G. The sphere is far smaller than the wavelength, and a value for a range is a mean over photon energy. The dip is the lowest clear local minimum from 390 to 750 nm, and its place is only rough.", "These are the figures of the magnetic order that is given, and can change much with that order. The plasma energy and colour can be far off if the moments are false.", "The lowest plasmon is taken as the first energy at which ε₁ rises through zero with an ε₂ under 2, or under 5 if that zero is sharp. The strongest peak of energy loss can lie far higher. Over 8 eV ε₁ often grazes zero, so the plasmon can be many eV wide, and another zero could have counted. Its energy hasn't been tested against measurement.", "The remaining notes are on the crystal's structure and ground state.", "r²SCAN can give a metal moments that are too large, or that the real one lacks, and can choose the wrong order."], "structure": {"origin_choice": 2, "cell": {"a": 11.284}, "sites": [["Ti", "16c", 0, 0, 0], ["Ti", "48f", 0.4416, 0.125, 0.125], ["Ni", "32e", 0.207, 0.207, 0.207], ["O", "16d", 0.5, 0.5, 0.5]], "relaxed_in": "r²SCAN", "starting_structure": "a measured one from the Crystallography Open Database"}, "values": {"unscreened_plasma_energy_of_free_electrons_eV": 1.8, "lowest_plasmon_eV": 14.7, "interband_onset_eV": null, "reflectance_percent": {"450 nm": 53, "550 nm": 49, "633 nm": 49, "650 nm": 49}, "permittivity_at_633_nm": {"ε1": 8.0, "ε2": 20}, "dip_in_reflectance": {"wavelength_nm": 580, "reflectance_percent": 48}, "interband_ε2": {"0.5 eV": 56, "0.75 eV": 40, "1 eV": 34, "1.25 eV": 30, "1.5 eV": 22, "2 eV": 19, "3 eV": 20, "5 eV": 8.9}, "colour_CIELAB": {"L*": 76, "a*": -1, "b*": -4, "C*": 4}, "sunlight_absorbed_by_an_opaque_piece_percent": 46, "daylight_through_a_10_nm_film_percent": 21, "absorption_of_a_small_sphere_in_water_um2_per_um3": {"400 to 700 nm": 10, "700 to 1350 nm": 4.8}, "mean_interband_ε2_from_800_to_2500_nm": 35}, "ground_state": {"method": "r²SCAN", "program": "dft", "energy_above_hull_meV_per_atom": 0, "magnetic_order": "ferromagnetic"}, "notes_on_the_results": {"notes": ["The mean ε₁ first rises through zero at 0.18 eV, but with an ε₂ of 116 that is too damped to count as a plasmon. The lowest zero that is sharp, or has little loss, is the plasmon at 14.70 eV.", "Up to 8 eV, the mean ε₂ of the transitions between bands has a local peak of 25 at 2.5 eV. It is already over 1 at 0.3 eV, the lowest energy that is looked at, so no onset is given. A clear window, in which it stays under 1 just above the plasmon, is looked for only where the plasmon lies under 5 eV.", "The absorption of a small sphere of it in water has no strong, clear peak between 0.5 and 5 eV, but rises to 59 μm² per μm³ by 5 eV. The sphere's plasmon needs ε₁ near −3.5 and a small ε₂."]}, "run_times": {"this_property": ["r²SCAN single point with independent-particle optics (28 atoms, 8×8×8 k-mesh, 233 empty bands, spin-polarised): 44 min on 16 vCPUs (AMD EPYC)."]}}